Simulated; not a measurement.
{"formula": "K2AtF", "space_group": "P4/nmm", "property": "band gap", "method": {"name": "HSE06, without phonons or spin–orbit coupling, but for the values that name the coupling", "program": "dft", "known_error": "We have no test against measurement on compounds of At, and in our tests on ten ionic halides to which it gave 4 to 6 eV, HSE06 was 1.1 to 2.6 eV narrower than the measured band gap."}, "notes": ["The change that spin–orbit coupling makes to the gap is from HSE06 made self-consistent with it.", "The remaining notes are on the crystal's structure and ground state.", "Nearly all the compounds of At from which the hull is built are copies of like elements' compounds, so a missing competing phase is likelier than usual.", "Spin–orbit coupling, left out unless a result names it, is strong in At. In our r²SCAN tests it raised four astatides' formation energies by 0.2 eV per At atom, lowered KAtF₄'s by as much, and narrowed the astatides' gaps by up to 0.9 eV."], "structure": {"origin_choice": 2, "cell": {"a": 5.025, "c": 9.941}, "sites": [["K", "2a", 0.75, 0.25, 0], ["K", "2c", 0.25, 0.25, 0.3299], ["At", "2c", 0.25, 0.25, 0.6948], ["F", "2c", 0.25, 0.25, 0.0786]], "relaxed_in": "r²SCAN+rVV10", "starting_structure": "a guess, made by putting other elements into another crystal's structure, with its cell estimated from like compounds, by learned potentials and a fit to DFT's volumes"}, "values": {"band_gap_eV": 4.51, "gap_type": "indirect, but nearly direct", "valence_top_at": "Z", "conduction_bottom_at": "Γ", "least_direct_gap_eV": 4.53, "least_direct_gap_at": "Γ", "band_gap_with_spin_orbit_eV": 3.62, "least_direct_gap_with_spin_orbit_eV": 3.64}, "ground_state": {"method": "r²SCAN+rVV10", "program": "dft", "energy_above_hull_meV_per_atom": 2, "band_gap_eV": 4.08, "band_gap_with_spin_orbit_eV": 3.27, "magnetic_order": "none"}, "run_times": {"this_property": ["HSE06 single point with band energies, 2 runs (8 atoms, 18 k-points): 5 s (bands at 1 k-point) and 7 s (bands at 4 k-points) on 16 vCPUs (AMD EPYC).", "HSE06+SOC single point with band energies (8 atoms, 18 k-points, bands at 1 k-point): 60 s on 16 vCPUs (AMD EPYC).", "Together these used 19 vCPU-minutes."]}}